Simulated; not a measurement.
{"formula": "LaCuSnTeSe2", "space_group": "Cmcm", "property": "effective masses", "method": {"name": "r²SCAN+rVV10 without spin–orbit coupling or phonons, as the bare bands' conductivity masses, averaged over each edge's carriers at 300 K", "program": "The DFT code and BoltzTraP2 26.3.1", "known_error": "In our tests against HSE06 with spin–orbit coupling, r²SCAN's mean masses were 8% off for the electrons of 12 semiconductors and 13% off for the holes of nine, which were mostly too light."}, "notes": ["A carrier's mass is the harmonic mean over directions.", "The distance to the next band is the least at one k-point, among the states within 0.1 eV of the edge.", "Spin–orbit coupling on its heavy atoms can change the masses markedly.", "Coordinates of k are in the reciprocal axes of the conventional cell.", "The remaining notes are on the crystal's structure and ground state.", "r²SCAN+rVV10 puts Cu's and Ag's filled d levels too high, so such a compound's gap is typically 0.6 to 1.1 eV too narrow, and can close."], "values": {"electron_mass_mₑ": 0.59, "electron_masses_by_direction_mₑ": {"along b": 0.42, "along a": 0.44, "along c": 2.2}, "electron_density_of_states_mass_mₑ": 1.7, "effective_density_of_conduction_states_at_300_K_per_cm3": 5.8e+19, "conduction_bottom_at": "near k = (0.33, 1, 0)", "distance_to_the_next_conduction_band_eV": 0.0, "hole_mass_mₑ": 0.82, "hole_masses_by_direction_mₑ": {"along a": 0.42, "along b": 1.3, "along c": 2.1}, "hole_density_of_states_mass_mₑ": 1.9, "effective_density_of_valence_states_at_300_K_per_cm3": 6.5e+19, "valence_top_at": "zone-boundary point k = (0, 1, 0)", "distance_to_the_next_valence_band_eV": 0.0}, "structure": {"cell": {"a": 4.181, "b": 13.525, "c": 11.672}, "sites": [["La", "4a", 0, 0, 0], ["Cu", "4c", 0, 0.4705, 0.25], ["Sn", "4c", 0, 0.7825, 0.25], ["Te", "4c", 0, 0.0936, 0.25], ["Se", "8f", 0, 0.3594, 0.0836]], "relaxed_in": "r²SCAN+rVV10", "starting_structure": "a calculated one from the Open Quantum Materials Database"}, "ground_state": {"method": "r²SCAN+rVV10", "program": "dft", "energy_above_hull_meV_per_atom": 131, "magnetic_order": "none"}, "run_times": {"this_property": ["r²SCAN+rVV10 single point with band energies, 6 runs (12 atoms, 40 k-points): from 6 s (bands at 40 k-points) to 31 s (bands at 320 k-points) on 16 vCPUs (AMD EPYC), summing to 2.0 min.", "r²SCAN+rVV10 single point with band energies (12 atoms, 40 k-points, bands at 1 k-point): 13 s on 4 vCPUs (AMD EPYC).", "BoltzTraP2, band interpolation and Boltzmann transport (12 atoms, 7 bands, 721 irreducible k-points): 26 s on 4 vCPUs (AMD EPYC).", "Together these used 35 vCPU-minutes."]}}